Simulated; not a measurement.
{"formula": "Sc6As3P2Se", "space_group": "C2/m", "property": "electric field gradients and quadrupole couplings", "method": {"name": "r²SCAN", "program": "dft", "known_error": "In our tests on 74 crystals, 83 quadrupole couplings of various elements lay typically 10% from the measured ones, and within 25% four times in five, though small ones can be far off."}, "notes": ["The gradients are for atoms at rest. Vzz is the tensor's principal value of largest size. A coupling is the size of eQVzz/h, for the isotope's tabulated quadrupole moment Q (Stone, IAEA, INDC(NDS)-0833, 2021). A site's number counts its element's sites in the structure's order."], "caution": "Some of these results are doubtful; see the notes after them.", "values": {"sites": {"Sc1": {"Vzz_1e21_V_per_m2": 0.05, "asymmetry": 0.27, "isotope": "45Sc", "quadrupole_coupling_size_MHz": 0.268, "highest_NQR_line_MHz": 0.057}, "Sc2": {"Vzz_1e21_V_per_m2": 1.24, "asymmetry": 0.02, "isotope": "45Sc", "quadrupole_coupling_size_MHz": 6.58, "highest_NQR_line_MHz": 1.41}, "Sc3": {"Vzz_1e21_V_per_m2": -1.42, "asymmetry": 0.12, "isotope": "45Sc", "quadrupole_coupling_size_MHz": 7.56, "highest_NQR_line_MHz": 1.62}, "As1": {"Vzz_1e21_V_per_m2": 1.89, "asymmetry": 0.11, "Vzz_axis": "towards a neighbouring Sc", "isotope": "75As", "quadrupole_coupling_size_MHz": 14.2, "highest_NQR_line_MHz": 7.11}, "As2": {"Vzz_1e21_V_per_m2": -1.09, "asymmetry": 0.28, "Vzz_axis": "towards a neighbouring Sc", "isotope": "75As", "quadrupole_coupling_size_MHz": 8.2, "highest_NQR_line_MHz": 4.15}, "P": {"Vzz_1e21_V_per_m2": -0.18, "asymmetry": 0.24}, "Se": {"Vzz_1e21_V_per_m2": -1.17, "asymmetry": 0.15}}}, "structure": {"cell": {"a": 16.694, "b": 3.83, "c": 7.671, "beta": 103.24}, "sites": [["Sc", "4i", 0.1691, 0, 0.0791], ["Sc", "4i", 0.1704, 0, 0.5914], ["Sc", "4i", 0.4972, 0, 0.2404], ["As", "2a", 0, 0, 0], ["As", "4i", 0.3354, 0, 0.6666], ["P", "4i", 0.3334, 0, 0.1672], ["Se", "2c", 0, 0, 0.5]], "relaxed_in": "r²SCAN", "starting_structure": "a calculated one from the Alexandria database"}, "ground_state": {"method": "r²SCAN", "program": "dft", "energy_above_hull_meV_per_atom": 8, "magnetic_order": "none"}, "notes_on_the_results": {"notes": ["By Löwdin's projections, As1's p orbital along the axis of Vzz holds 1.38 electrons, and the two across it 1.39 each on average; As2's p orbital along the axis of Vzz holds 1.39 electrons, and the two across it 1.39 each on average. These counts move charge from anions to cations, so they compare only between sites with like neighbours, and to about 0.03 electron. In our tests an imbalance of under 0.2 electron followed the gradient poorly.", "At Sc1, Sc2, Sc3, P and Se, a coarser mesh of k-points may change the gradient by up to a quarter, or by 0.04 × 10²¹ V/m² where it is small."]}, "run_times": {"this_property": ["r²SCAN single point with electric field gradients, 2 runs (12 atoms): 15 s (450 k-points) and 27 s (972 k-points) on 16 vCPUs (AMD EPYC).", "r²SCAN single point (12 atoms, 450 k-points): 20 s on 16 vCPUs (AMD EPYC).", "Together these used 17 vCPU-minutes."]}}